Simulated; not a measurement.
{"formula": "RbPaNb2O8", "space_group": "P-3m1", "property": "Bader charges", "method": {"name": "r²SCAN, with Bader's analysis of the density", "program": "our DFT code", "known_error": "In our tests on over 100 crystals, our DFT code's and VASP's mean charges of an element differed by 0.01 e in the median, and by about 0.3 e at most, in perchlorates, where our DFT code's match a calculation with all the electrons."}, "notes": ["Sites are numbered by element in the order of the structure's list, and are given only where an element's atoms differ by 0.05 e or more.", "A Bader charge is not an oxidation state: in a salt it's usually smaller, and in an alloy it also counts how the atoms share the space.", "Our own script averages the atoms' charges, and gives any maximum of the density on a bond between two like atoms of a non-metal or metalloid to those atoms.", "The values leave out spin–orbit coupling.", "The remaining notes are on the crystal's structure and ground state.", "Few compounds of Pa have been made, so a missing competing phase is likelier than usual.", "Where empty 5f levels set the gap, that in r²SCAN can be far narrower than a hybrid functional's, and we haven't tested it against measurement.", "With spin–orbit coupling a gap in r²SCAN is usually too narrow, so it needn't be nearer the real one than the gap without."], "structure": {"cell": {"a": 6.075, "c": 7.694}, "sites": [["Rb", "1a", 0, 0, 0], ["Pa", "1b", 0, 0, 0.5], ["Nb", "2d", "1/3", "2/3", 0.2489], ["O", "2d", "1/3", "2/3", 0.0221], ["O", "6i", 0.1636, 0.8364, 0.3291]], "relaxed_in": "r²SCAN", "starting_structure": "a calculated one from the Alexandria database"}, "values": {"mean_charges_e": {"Rb": 0.9, "Pa": 3.08, "Nb": 2.7, "O": -1.17}, "charges_of_unlike_sites_e": {"O1": -1.05, "O2": -1.21}, "mean_basin_volumes_Å3": {"Rb": 27.3, "Pa": 16.0, "Nb": 12.4, "O": 20.3}}, "ground_state": {"method": "r²SCAN", "program": "our DFT code", "energy_above_hull_meV_per_atom": 101, "magnetic_order": "none"}, "notes_on_the_results": {"notes": ["The basins leave out 6% of the cell, where the density is under 0.001 electrons per bohr³."]}, "run_times": {"this_property": ["Our DFT code, r²SCAN single point with Bader charges (12 atoms, 144 k-points): 21 s on 4 vCPUs (Intel Xeon)."]}}